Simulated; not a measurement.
{"formula": "IrTeSe", "space_group": "P3m1", "property": "relaxed structure and formation energy", "method": {"name": "r²SCAN+rVV10", "program": "our DFT code", "known_error": "On layered crystals in our tests, it missed measured formation enthalpies by 0.08 eV per atom and volumes by 1.9% on average. Its competing phases and elements may have used any of our builds. Put on one zero, their energies agreed within 0.13 meV per atom in nine of ten, but about one magnetic run in fifty ended in another state."}, "notes": ["A learned potential took the relaxation's first steps, and DFT finished it. No distortion of lower symmetry was looked for, except any that an order of spins or orbitals brings, so the crystal may be unstable against one.", "The values with spin–orbit coupling rest on a further run, with no atom moved. All the others leave it out.", "The hull is built from a list of measured and predicted phases of these elements, in the same method. Most of those were relaxed by a learned potential and then loosely by DFT, which in a few left the potential's cell as it was.", "In our tests the cohesive energies of 22 transition metals missed by 0.4 eV per atom on average, and a compound carries its elements' errors in proportion.", "The states at the Fermi level are averaged over about 0.1 eV.", "The formation energy is relative to fcc Ir, trigonal Te and trigonal Se.", "Our list of phases has no other structure of this formula, so none was compared."], "structure": {"cell": {"a": 3.811, "c": 5.243}, "sites": [["Ir", "1a", 0, 0, 0], ["Te", "1b", "1/3", "2/3", 0.2719], ["Se", "1c", "2/3", "1/3", 0.7625]], "relaxed_in": "r²SCAN+rVV10", "before_relaxation": {"source": "a calculated one from the Alexandria database", "space_group": "P3m1", "cell": {"a": 3.854, "c": 5.324}, "sites": [["Ir", "1a", 0, 0, 0], ["Te", "1b", "1/3", "2/3", 0.2701], ["Se", "1c", "2/3", "1/3", 0.7672]]}}, "values": {"formation_energy_eV_per_atom": -0.287, "energy_above_hull_meV_per_atom": 96, "cohesive_energy_eV_per_atom": 4.55, "band_gap_eV": 0.0, "states_at_fermi_level_per_eV_per_atom": 0.65, "unenhanced_sommerfeld_coefficient_mJ_per_K2_per_mol_of_atoms": 1.53, "density_g_per_cm3": 10.04, "volume_Å3_per_atom": 21.98, "magnetic_order": "none", "formation_energy_with_spin_orbit_eV_per_atom": -0.288, "band_gap_with_spin_orbit_eV": 0.0, "states_at_fermi_level_with_spin_orbit_per_eV_per_atom": 0.58, "dimensions_of_bonding": 2, "is_polar": true, "nearest_neighbours_Å": {"Ir–Se": 2.53, "Ir–Te": 2.62}, "neighbours": {"Ir": "3 Se at 2.53 Å and 3 Te at 2.62 Å [IrSe₃Te₃ octahedron, angles 84 to 98°]", "Te": "3 Ir at 2.62 Å", "Se": "3 Ir at 2.53 Å"}, "shortest_distances_of_other_pairs_Å": {"Ir–Ir": 3.81}, "lowest_mixture_of_other_formulas": [{"formula": "Ir3Te4Se2", "space_group": "C2/m", "share_of_atoms": 0.75, "formation_energy_eV_per_atom": -0.373, "structure_is_from": "OQMD"}, {"formula": "IrSe2", "space_group": "Pnma", "share_of_atoms": 0.25, "formation_energy_eV_per_atom": -0.414, "structure_is_from": "the Materials Project"}], "energy_above_that_mixture_meV_per_atom": 96}, "repeats": [{"of": "relaxation and ground state", "report": ["VASP relaxed IrTeSe again in r²SCAN+rVV10, from our DFT code's structure but with its own starting spins, with VASP's own PAW files and energies of the elements. Our DFT code's values are in brackets.", "It has space group P3m1, with a = 3.814 Å (3.811 Å), c = 5.246 Å (5.243 Å), and no atom shifted by more than 0.003 Å within the cell.", "Formation energy: −0.290 eV per atom (−0.287).", "Volume: 22.03 Å³ per atom (21.98).", "Gap: 0.00 eV (0.00)."], "run_times": {"this_calculation": ["The learned potential PET-OMat, finite-difference Hessian to precondition DFT's relaxation, 2 runs (3 atoms): 10 to 12 s each on 4 vCPUs (AMD EPYC)."]}}], "notes_on_the_results": {"notes": ["Through its 3 Te and 3 Se, Ir shares edges with 6 Ir.", "The strongest bonds, judged by their lengths, form layers, and the shortest contact between those is Te–Se at 3.38 Å.", "No lower state came from starting with parallel or opposed spins."]}, "run_times": {"relaxation_and_ground_state": ["The learned potential PET-MAD, first guess at the structure, which DFT may not use (3 atoms): 19 s on 4 vCPUs (AMD EPYC).", "Our DFT code, r²SCAN+rVV10 single point, 8 runs: from 6 s (3 atoms, 486 k-points, light settings) to 10 s (3 atoms, 486 k-points, spin-polarised, light settings) on 4 vCPUs (AMD EPYC), summing to 65 s.", "Our DFT code, r²SCAN+rVV10 single point, 2 runs (6 atoms, spin-polarised, light settings): 9 s (432 k-points) and 9 s (350 k-points) on 16 vCPUs (AMD EPYC).", "Our DFT code, r²SCAN+rVV10 relaxation (3 atoms, 700 k-points, 7 steps): 18 s on 4 vCPUs (AMD EPYC).", "Our DFT code, r²SCAN+rVV10 relaxation (3 atoms, 3,900 k-points, 7 steps): 23 s on 16 vCPUs (AMD EPYC).", "Our DFT code, r²SCAN+rVV10 single point with band energies (3 atoms, 800 k-points, bands at 406 k-points): 11 s on 4 vCPUs (AMD EPYC).", "Our DFT code, r²SCAN+rVV10 single point with density of states (3 atoms, 2,304 k-points): 20 s on 4 vCPUs (AMD EPYC).", "Our DFT code, r²SCAN+rVV10+SOC single point with density of states (3 atoms, 2,304 k-points): 18 s on 16 vCPUs (AMD EPYC).", "Together these used 25 vCPU-minutes."]}}